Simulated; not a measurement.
{"formula": "Nb2CoPd", "space_group": "P4/mmm", "property": "magnetic ground state among collinear orders", "method": {"name": "r²SCAN", "program": "dft", "known_error": "On metals of V to Ni other than oxides and halides in our tests, it told rightly whether a magnet has a net moment or is an antiferromagnet in 82 of 96, made strong magnets' net moments 14% too large on average, and gave moments to 13 of 22 that have no magnetic order. Its competing phases and elements may have used any of our builds. Put on one zero, their energies agreed within 0.13 meV per atom in nine of ten, but about one magnetic run in fifty ended in another state."}, "notes": ["The moments are spins alone, and a site's is that within a sphere whose radius is about 0.4 of its atom's shortest bond.", "r²SCAN puts the magnetic metals Cr, Fe and Co too low in energy beside many of their compounds, so one that has been made can seem unstable, most of all where that element is among its competing phases.", "Plain r²SCAN's moments in the antiferromagnetic metals that we tested were about right where the measured ones are large, but 1 to 2 μB too high where those are about 2 μB or less. Plain r²SCAN also gives moments, small or large, to many metals that have no magnetic order."], "caution": "Some of these results are doubtful; see the notes after them.", "values": {"magnetic_order": "antiferromagnetic", "kind_of_order_is_decided_in_this_method": true, "net_moment_μB_per_formula_unit": 0.0, "site_moments_μB": {"Co": [1.52, -1.52]}, "list_of_orders": [{"order": "the ground state's order (spins opposed in all of the Co–Co pairs at 2.83 Å, none at 4.00 Å and none at 7.62 Å)", "energy_meV_per_magnetic_atom": -80}, {"order": "spins opposed in all of the Co–Co pairs at 2.83 Å, none at 4.00 Å and half at 7.62 Å", "energy_meV_per_magnetic_atom": -72}, {"order": "spins opposed in all of the Co–Co pairs at 2.83 Å, none at 4.00 Å and all at 7.62 Å", "energy_meV_per_magnetic_atom": -66}, {"order": "spins opposed in half of the Co–Co pairs at 2.83 Å, all at 4.00 Å and none at 7.62 Å", "energy_meV_per_magnetic_atom": -52}, {"order": "parallel spins", "energy_meV_per_magnetic_atom": 0}]}, "structure": {"cell": {"a": 2.815, "c": 7.69}, "sites": [["Nb", "2g", 0, 0, 0.2301], ["Co", "1c", 0.5, 0.5, 0], ["Pd", "1d", 0.5, 0.5, 0.5]], "relaxed_in": "r²SCAN", "starting_structure": "a calculated one from the Alexandria database"}, "ground_state": {"method": "r²SCAN", "program": "dft", "energy_above_hull_meV_per_atom": 35}, "notes_on_the_results": {"notes": ["By their coarse meshes of k-points, the list's energies can be several meV off.", "Spins are opposed in all of the Co–Co pairs at 2.81 Å and in none at 3.98 Å. The spins form alternating (110) layers, 2.0 Å apart.", "This is the lowest state found from ten collinear starts. The list's distances and energies, per Co, are from rougher runs with fewer k-points, on the structure relaxed from parallel spins. With the two compared states relaxed and with the full k-points, this state lies 78 meV per Co below parallel spins. The list leaves out further states, from −32 up."]}}